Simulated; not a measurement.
{"formula": "Sr4RhBr3", "space_group": "P2/c", "property": "relaxed structure and formation energy", "method": {"name": "r²SCAN+rVV10", "program": "dft"}, "notes": ["The hull is built from a list of measured and predicted phases of these elements, in the same method. Most of those were relaxed by a learned potential and then loosely by DFT, which in a few left the potential's cell as it was.", "In our tests the cohesive energies of 22 transition metals missed by 0.4 eV per atom on average, and a compound carries its elements' errors in proportion.", "A label such as Sr1 counts that element's sites, in the structure's order.", "The formation energy is relative to fcc Sr (ferromagnetic in r²SCAN+rVV10, unlike the real metal; the moments lower that metal by about 8 meV per Sr atom), fcc Rh and solid Br₂.", "Our list of phases has no other structure of this formula, so none was compared."], "caution": "Some of these results are doubtful; see the notes after them.", "structure": {"cell": {"a": 7.943, "b": 9.281, "c": 7.577, "beta": 108.62}, "sites": [["Sr", "4g", 0.2164, 0.1008, 0.4924], ["Sr", "4g", 0.2232, 0.3383, 0.9628], ["Rh", "2e", 0, 0.8818, 0.25], ["Br", "2e", 0, 0.3967, 0.25], ["Br", "2f", 0.5, 0.1472, 0.25], ["Br", "2f", 0.5, 0.5787, 0.25]], "relaxed_in": "r²SCAN+rVV10", "before_relaxation": {"source": "a guess, made by putting other elements into a known structure and scaling its cell", "space_group": "P2/c", "cell": {"a": 8.3, "b": 9.3, "c": 7.686, "beta": 109.61}, "sites": [["Sr", "4g", 0.2115, 0.1053, 0.495], ["Sr", "4g", 0.227, 0.3393, 0.969], ["Rh", "2e", 0, 0.8736, 0.25], ["Br", "2e", 0, 0.3943, 0.25], ["Br", "2f", 0.5, 0.1318, 0.25], ["Br", "2f", 0.5, 0.6118, 0.25]]}}, "values": {"formation_energy_eV_per_atom": -1.397, "energy_above_hull_meV_per_atom": 50, "cohesive_energy_eV_per_atom": 3.65, "band_gap_eV": 0.0, "states_at_fermi_level_per_eV_per_atom": 0.22, "unenhanced_sommerfeld_coefficient_mJ_per_K2_per_mol_of_atoms": 0.51, "density_g_per_cm3": 4.35, "volume_Å3_per_atom": 33.08, "magnetic_order": "none", "dimensions_of_bonding": 3, "is_polar": false, "nearest_neighbours_Å": {"Sr–Rh": 2.84, "Sr–Br": 3.11}, "neighbours": {"Sr1": "2 Rh at 2.91 and 2.99 Å (96° apart) and 4 Br (3 at 3.36 to 3.44 and 1 at 3.86 Å)", "Sr2": "1 Rh at 2.84 Å and 5 Br at 3.11 to 3.39 Å", "Rh": "6 Sr (2 at 2.84, 2 at 2.91 and 2 at 2.99 Å) [octahedron, angles 84 to 93°]", "Br1": "6 Sr (2 at 3.16, 2 at 3.26 and 2 at 3.44 Å)", "Br2": "6 Sr (2 at 3.11, 2 at 3.36 and 2 at 3.37 Å)", "Br3": "6 Sr (2 at 3.21, 2 at 3.39 and 2 at 3.86 Å)"}, "shortest_distances_of_other_pairs_Å": {"Sr–Sr": 3.95}, "lowest_mixture_of_other_formulas": [{"formula": "SrBr2", "space_group": "P4/n", "share_of_atoms": 0.417, "formation_energy_eV_per_atom": -2.424, "structure_is_from": "the Materials Project"}, {"formula": "Sr2RhBr", "space_group": "P2_1/m", "share_of_atoms": 0.389, "formation_energy_eV_per_atom": -1.062, "structure_is_by_analogy": true}, {"formula": "Sr6Rh", "space_group": "Pnma", "share_of_atoms": 0.194, "formation_energy_eV_per_atom": -0.127, "structure_is_from": "Alexandria"}], "energy_above_that_mixture_meV_per_atom": 50}, "notes_on_the_results": {"notes": ["DFT reaches this structure both by itself and after a learned potential has taken the relaxation's first steps. No distortion of lower symmetry was looked for, except any that an order of spins or orbitals brings, so the crystal may be unstable against one.", "The states at the Fermi level are averaged over about 0.1 eV. Its bands overlap so little that this average may be what gives it most of them, so they and the Sommerfeld coefficient are only rough.", "Through its 4 Br, Sr1 shares edges with 5 Sr, and corners with 10 Sr (Sr–Br–Sr 72 to 176°). Through its 5 Br, Sr2 shares edges with 8 Sr, and corners with 9 Sr (Sr–Br–Sr 72 to 176°). That count leaves out Rh.", "No lower state came from starting with parallel or opposed spins.", "It has no gap, as the valence and conduction bands overlap, by at least 0.15 eV."], "on_the_method": {"known_error": "On compounds with a large volume per atom in our tests, it missed measured formation enthalpies by 0.06 eV per atom and volumes by 1.7% on average. Its competing phases and elements may have used any of our builds. Put on one zero, their energies agreed within 0.13 meV per atom in nine of ten, but about one magnetic run in fifty ended in another state."}}, "run_times": {"relaxation_and_ground_state": ["The learned potential PET-MAD, first guess at the structure, which DFT may not use (16 atoms): 8 s on 4 vCPUs (Intel Xeon).", "r²SCAN+rVV10 single point, 12 runs: from 9 s (16 atoms, 60 k-points, light settings) to 47 s (32 atoms, 30 k-points, spin-polarised, light settings) on 16 vCPUs, summing to 5.0 min.", "r²SCAN+rVV10 relaxation, 2 runs (16 atoms): 19 s (36 k-points, 7 steps) and 25 s (72 k-points, 6 steps) on 16 vCPUs (Intel Xeon).", "r²SCAN+rVV10 single point with band energies, 2 runs (16 atoms, 90 k-points): 14 s (bands at 15 k-points) and 36 s (bands at 154 k-points) on 16 vCPUs (Intel Xeon).", "Together these used 1.8 vCPU-hours."]}}